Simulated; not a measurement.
{"fragment": "CH3CCHCCH2", "formula": "C5H6", "covered_by": "O*, 16 in the cell, or 10.9 a nm²", "face": "θ-CuAl₂(001)", "about": "Part of a network of reactions for the thermal atomic layer deposition of CuAl2 on itself. The slab was cut from the crystal at rev-vdW-DF2's lattice (a = 6.044, c = 4.870 Å), and is 7.1 Å thick, with its lowest 55% of atoms held and Al outermost. In rev-vdW-DF2 it had the lowest surface energy of 29 endings of 9 low-index faces that aren't polar, each in its smallest cell, at chemical potentials midway between those of the film's equilibria with its two neighbouring solids. In rev-vdW-DF2's tests of this slab with Cl, CO and an adatom, a finer k-mesh than the energies' moved an energy of adsorption by up to 0.07 eV (5.8%), a wider cell (where the site was the same) by 0.02 eV (1.8%), and more held layers by 0.10 eV (8.0%), where the percentages are of those energies' mean size. The film is taken to be this form of the crystal, though it may grow in another, or be amorphous.", "method": "Plane-wave PAW DFT in our DFT code. rev-vdW-DF2 made the structures and vibrations, from starts that learned potentials proposed, and r²SCAN+rVV10, optB88-vdW and RPBE are single points on those structures. optB88-vdW is close kin to rev-vdW-DF2, so their agreement shows little. RPBE has no dispersion, so it binds large fragments too weakly, to the slab and to each other. A star marks what is adsorbed. Energies are electronic, with no zero-point energy unless they say so. PET-MAD ran with D3 dispersion. The slab is Al64Cu24, with its lowest 48 atoms held, in a cell of 1.46 nm² by 25 Å, with a dipole correction. Its k-mesh is 3×3 for structures and 3×3 for energies, which are extrapolated from a Gaussian smearing of 0.2 eV. Each energy had a search for lower electronic states. rev-vdW-DF2's also tested for a magnet, and the other methods have spin only where it found one. In a bond or a structure the slab's atoms are marked (s) and the layer's (l), and z is from the slab's highest atom under the layer alone. Atoms count as bonded within 1.22 times the sum of their covalent radii plus 0.1 Å, and hollows of different stacking aren't told apart. Wavenumbers are with the slab held still, so by the reduced mass the stretch of a bond to one of its atoms is too low, by up to about half where that atom is much the lighter. The layer is held still too, so the stretch of a heavy atom's bond to one of its light atoms can be several times too low. The layer's copies are spectators, and whatever the equation names is added to them. Every structure has that same count, which stay whole on the slab but are arranged anew, and its energy is taken against the layer alone, as its own search arranged it, which needn't be the lowest way. What is added can squeeze the spectators into the rest of a small cell, which can cost more than on a wide face at this coverage. Only a metal atom that is added, bare or in a complex, may bond to spectators, and not if one of its ligands is their like. Any other bond to one counts as another species, and so as another step. Whether such a layer would form, or last at a process's temperature, isn't tested here.", "the_layer_alone_in_rev-vdW-DF2": {"copies_by_their_bonds": {"O to 3 Al": 11, "O to 2 Al": 4, "O to 2 Al and 1 Cu": 1}, "it_rebuilds_the_face": "It moves atoms of the slab by up to about 1.8 Å."}, "known_errors": ["Against 9 binding energies of H, O and small molecules on Ru, Rh and Ir, derived from measurements, the mean absolute error was 0.33 eV (29% of the mean size) in rev-vdW-DF2, 0.49 (43%) in r²SCAN+rVV10, 0.33 (29%) in optB88-vdW and 0.29 (25%) in RPBE. In rev-vdW-DF2, all of them were too strong. RPBE's error is mostly that of NH₃ and two alkanes, which it binds too weakly or not at all. In rev-vdW-DF2, 7 differences between them of over 0.2 eV (0.61 on average) were 25% off, and 100% had the right sign. So rev-vdW-DF2 missed our pass mark (0.2 eV and 25%, with differences under 50% off and 85% right in sign). Trends between faces are barely tested. No measured case had a halogen, a precursor or a large ligand, or was on Mo or a compound.", "That check is of clean faces. Among spectators only two values were checked, water's binding among O on Ru and CO's barrier to burning among O on Rh (with 0.44 of a layer, against the measured 0.5), and the mean absolute error was 0.18 eV (20% of the mean size) in rev-vdW-DF2, 0.33 (37%) in r²SCAN+rVV10, 0.18 (21%) in optB88-vdW and 0.27 (30%) in RPBE. These are too few for a pass.", "A lower arrangement may exist. A fragment that is no step's reactant has seldom had such a start.", "Of 161 random states and tops on covered faces, a search twice as long from another seed found one lower by over 0.1 eV for 29 (18%), by 1.12 eV at most, and only a higher one for 25. It found one for 1 of the 2 that had none.", "In 14 random cases with no spin in the narrower cells, VASP's r²SCAN+rVV10 gave the saddles' heights over their two ends within 0.008 eV of this program's on average (1.0% of their mean size), and 0.04 eV at worst."], "search": "The learned potential PET-MAD relaxed 56 starts, and then 32 changes to the lowest. Some were set aside, as it bonded to a spectator (4 starts); one of the slab's atoms left its site (3 starts); it broke up (2 starts); two spectators came within bonding distance (1 start). Another learned potential relaxed the lowest again. DFT relaxed 2 of the proposed structures.", "reaction": "5 CH4(g) → CH3CCHCCH2* + 7 H2(g)", "its_energy_eV": {"covered": {"rev-vdW-DF2": 4.57, "r²SCAN+rVV10": 4.68, "optB88-vdW": 4.36, "RPBE": 6.78, "range": "2.42 eV, 47% of their mean size (0.32 eV without RPBE)", "signs": "agree"}, "clean": {"rev-vdW-DF2": 4.47, "r²SCAN+rVV10": 5.13, "optB88-vdW": 4.27, "RPBE": 5.76}}, "rise_from_the_clean_face_eV": {"rev-vdW-DF2": 0.11, "r²SCAN+rVV10": -0.45, "optB88-vdW": 0.08, "RPBE": 1.02, "range": "1.47 eV, 354% of their mean size (0.56 eV without RPBE)", "signs": "differ"}, "in_rev-vdW-DF2": {"bonded": "C to 1 Al; C to 2 Al (×2)", "bonded_on_the_clean_face": "C to 1 Al (×2); C to 2 Al", "bonds_to_the_slab_Å": {"C1–Al(s)": [2.01], "C4–Al(s)": [2.05, 2.07], "C7–Al(s)": [2.03, 2.13]}, "own_bonds_Å": {"C1–C4": 1.56, "C4–C5": 1.43, "C5–C7": 1.43, "C7–C8": 1.55}, "bader_charge_e": -2.94, "bader_charges_e": {"C1": -0.67, "C4": -1.11, "C5": -0.08, "C7": -1.09, "C8": 0.01}, "work_function_eV": {"the_layer_alone": 4.5, "with_it": 4.08}, "to_the_nearest_spectators_Å": ["C7–O(l) 3.06", "C7–O(l) 3.13", "C1–O(l) 3.19"], "structure_Å": "C1 0.00 0.00 0.79; H2 0.53 -0.63 1.53; H3 -0.42 0.85 1.36; C4 -1.13 -0.83 0.10; C5 -2.10 -1.40 0.97; H6 -1.95 -1.15 2.04; C7 -3.21 -2.28 0.72; C8 -3.92 -2.75 2.01; H9 -4.70 -3.50 1.81; H10 -4.42 -1.91 2.52; H11 -3.22 -3.20 2.74; Al(s) 1.37 0.71 -0.50; Al(s) -2.27 0.30 -1.16; Al(s) -0.03 -2.04 -1.18; Al(s) -2.25 -3.73 -0.33; Al(s) -4.81 -1.90 -0.63; O(l) -3.43 -5.16 -0.29; O(l) -5.69 -3.43 -0.80; O(l) 1.40 2.58 -0.47"}, "doubts": ["Some of these results are doubtful; see the notes after them."], "notes_on_the_results": {"doubts": ["CH3CCHCCH2*, with the layer, moves an atom of the slab by about 2.2 Å, so it doesn't simply lie on the face as that was cut."]}, "run_times": ["a search for a fragment's layers with the learned potential PET-MAD (120 atoms): 2,505 s on 16 vCPUs (AMD EPYC).", "anneals by molecular dynamics, and relaxations with a learned potential, and not DFT (104 atoms): 102 s on one shared H100.", "relaxations with a learned potential, and not DFT, 2 runs (104 to 115 atoms): 1 s each on one shared H100.", "rev-vdW-DF2 relaxation of a slab in our DFT code, 7 runs (104 to 115 atoms): 111 to 256 s each on 16 vCPUs (AMD EPYC).", "rev-vdW-DF2 single point on a slab in our DFT code, with a search for lower electronic states, 4 runs (104 to 115 atoms): 46 to 281 s each on 16 vCPUs (AMD EPYC).", "a search for a fragment's poses with the learned potential PET-MAD (99 atoms): 612 s on 16 vCPUs (AMD EPYC).", "a search for a fragment's poses among spectators with the learned potential PET-MAD (115 atoms): 471 s on 16 vCPUs (AMD EPYC).", "r²SCAN+rVV10 single point on a slab in our DFT code, with a search for lower electronic states, 2 runs (104 to 115 atoms): 159 to 258 s each on 16 vCPUs (AMD EPYC, Intel Xeon).", "optB88-vdW single point on a slab in our DFT code, with a search for lower electronic states, 2 runs (104 to 115 atoms): 53 to 69 s each on 16 vCPUs (AMD EPYC).", "RPBE single point on a slab in our DFT code, with a search for lower electronic states, 2 runs (104 to 115 atoms): 34 to 46 s each on 16 vCPUs (AMD EPYC).", "rev-vdW-DF2 force constants of an adsorbate by finite differences in our DFT code, 2 runs (115 atoms): 941 to 983 s each on 16 vCPUs (AMD EPYC)."]}